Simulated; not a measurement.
{"formula": "Nb3Ru", "space_group": "Pm-3n", "property": "electron–phonon coupling and superconductivity", "method": {"name": "Harmonic phonons and their coupling to the electrons by linear response in r²SCAN, without spin–orbit coupling, and then the isotropic Eliashberg equations, with an assumed μ* of 0.13, the conventional value (arXiv:cond-mat/9604124), which we take at the phonons' root mean square energy", "program": "dft", "known_error": "In our tests on 39 superconductors it gave 0.3 to 5.5 times the measured transition temperature, and typically 1.3 times, on 20 its λ was typically 1.5 times the value inferred from experiment, and a few metals that hardly superconduct, or don't, got transitions of up to 12 K."}, "notes": ["The mesh of phonons stands for a supercell 15 Å wide. The electrons' smearing of 0.4 eV, with which the phonons were calculated, can hide a weak charge-density wave.", "Our own script gets the gap at 0 K, which is Δ and not 2Δ, from the isotropic transition by Mitrović's fit, the coherence length from that gap, and the penetration depth from λ and the plasma energy, as means over directions for a crystal without defects."], "values": {"electron_phonon_coupling_lambda": 0.53, "lambda_by_the_element_that_moves": {"Nb": 0.4, "Ru": 0.13}, "three_lowest_branches_share_of_lambda_percent": 15, "most_strongly_coupled_share_of_the_zone_that_gives_half_of_lambda_percent": 47, "superconducting_temperature_K": 2.0, "superconducting_temperature_at_other_mu_star_K": {"0.10": 3.2, "0.16": 1.1}, "superconducting_temperature_anisotropic_K": 2.1, "superconducting_temperature_by_mcmillans_formula_K": 2.2, "superconducting_temperature_by_allen_and_dynes_formula_K": 2.2, "superconducting_gap_meV": 0.3, "gap_spread_percent": 29, "london_penetration_depth_nm": 51, "coherence_length_nm": 190, "sommerfeld_coefficient_with_phonon_enhancement_mJ_per_K2_per_mol_of_formula_units": 12, "states_of_both_spins_at_fermi_level_per_eV_per_atom": 0.81, "plasma_energy_eV": 4.8, "root_mean_square_fermi_speed_1e6_m_per_s": 0.43, "coupling_weighted_logarithmic_mean_phonon_energy_meV": 20, "coupling_weighted_root_mean_square_phonon_energy_meV": 21, "lambda_times_mean_square_phonon_energy_meV2": 240, "phonon_energy_below_which_half_of_lambda_lies_meV": 20, "highest_phonon_energy_meV": 37}, "structure": {"cell": {"a": 5.142}, "sites": [["Nb", "6c", 0.25, 0, 0.5], ["Ru", "2a", 0, 0, 0]], "relaxed_in": "r²SCAN", "starting_structure": "a calculated one from the Alexandria database"}, "ground_state": {"method": "r²SCAN", "program": "dft", "energy_above_hull_meV_per_atom": 9, "magnetic_order": "none"}, "notes_on_the_results": {"notes": ["The anisotropic transition temperature is from equations that let the gap vary over the Fermi surface, and follow the density of states away from the Fermi level. At a quarter of that temperature, the middle 90% of the states at the Fermi level have gaps of 0.28 to 0.37 meV, a spread of 29% of their mean.", "With an eighth of the points on the mesh for the Fermi surface, λ comes out within 1%, and the transition within 0.1 K. The full mesh's density of states is within 3% of the converged one. The phonons' own mesh wasn't refined. The phonons were calculated directly at none of the wavevectors that would double the primitive cell, so an instability there could be missed.", "The remaining notes are on the crystal's structure and ground state.", "The crystal lies 9 meV per atom above another structure of this formula, one from OQMD in space group P4/mmm."]}, "run_times": {"this_property": ["r²SCAN single point, 2 runs (8 atoms): 5 s (5×5×5 k-mesh) and 9 s (686 k-points) on 4 vCPUs (AMD EPYC).", "r²SCAN relaxation (8 atoms, 250 k-points, 4 steps): 26 s on 4 vCPUs (AMD EPYC).", "r²SCAN DFPT electron–phonon coupling with its ground state, Boltzmann resistivity and Eliashberg equations (8 atoms, 6×6×6 k-mesh, 3×3×3 q-mesh, 16×16×16 fine k- and q-mesh): 30 min on 60 vCPUs (Intel Xeon).", "Together these used 30 vCPU-hours."]}}